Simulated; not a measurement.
{"step": "N2* → 2 N*", "face": "Cu(111)", "about": "Part of a network of reactions for the thermal atomic layer deposition of Cu on itself. The slab was cut from the crystal at rev-vdW-DF2's lattice (a = 3.608 Å), and is 6.2 Å thick, with its lowest 50% of atoms held. In rev-vdW-DF2's tests of this slab with Cl, CO and an adatom, a finer k-mesh than the energies' moved an energy of adsorption by up to 0.02 eV (1.4%), a wider cell (where the site was the same) by 0.03 eV (2.2%), and more held layers by 0.04 eV (3.0%), where the percentages are of those energies' mean size.", "method": "Plane-wave PAW DFT in our DFT code. rev-vdW-DF2 made the structures and vibrations, from starts that learned potentials proposed, and r²SCAN+rVV10, optB88-vdW and RPBE are single points on those structures. optB88-vdW is close kin to rev-vdW-DF2, so their agreement shows little, and RPBE has no dispersion, so it binds large fragments too weakly. A star marks what is adsorbed. Each fragment is alone in its cell on a clean face, where a film that grows is crowded and rough. Energies are electronic, with no zero-point energy unless they say so. The slab is Cu64, with its lowest 32 atoms held, in a cell of 0.90 nm² by 22.5 Å, with a dipole correction. Its k-mesh is 2×2 shifted for structures and 4×4 shifted for energies, which are extrapolated from a Gaussian smearing of 0.2 eV. Each energy had a search for lower electronic states. rev-vdW-DF2's also tested for a magnet, and the other methods have spin only where it found one. Wavenumbers are with the slab held still, so by the reduced mass the stretch of a bond to one of its atoms is too low, by up to about half where that atom is much the lighter. Reactants and products are each at their lowest found, and apart, from runs that aren't among those timed here. Free molecules and solids were relaxed in rev-vdW-DF2 too, in cells and meshes of their own, and each method has one cutoff for them and the slab. Atoms count as bonded within 1.22 times the sum of their covalent radii plus 0.1 Å, and hollows of different stacking aren't told apart.", "search": "The learned potential PET-MAD began 18 scans and 40 guesses with the bonds half made, and refined the lowest, which it also tried at 24 other places. Another learned potential climbed from 32 copies of the lowest tops. DFT tried 2 of the lowest paths, and a lower one may exist. Moves between sites and conformers are taken to be faster than the step. One calculator jumped between all these structures, which is the likely cause of any warning on its trajectory's energy.", "known_errors": ["Against 15 barriers of small molecules on Ru, Rh, Ir and NiAl, derived from measurements (three are those of functionals that match molecular beams, one of them RPBE), the mean absolute error was 0.41 eV (46% of the mean size) in rev-vdW-DF2, 0.50 (55%) in r²SCAN+rVV10, 0.35 (39%) in optB88-vdW and 0.16 (18%) in RPBE. On average rev-vdW-DF2 put the 7 from the gas 0.56 eV (77%) too low, the 5 splittings on the surface 0.29 eV (31%) too low and the 3 recombinations 0.28 eV (22%) too high. In rev-vdW-DF2, 29 differences between them of over 0.2 eV (0.87 on average) were 58% off, and 86% had the right sign. So rev-vdW-DF2 missed our pass mark (0.2 eV and 25%, with differences under 50% off and 85% right in sign). RPBE met it. Trends between faces are barely tested. No measured case had a halogen, a precursor or a large ligand, or was on Mo or a silicide.", "A random 162 steps were searched again on PET-MAD alone, about three times as hard and from another seed. In rev-vdW-DF2 its top was over 0.1 eV lower (about 14% of a typical barrier) in 24, and that much higher in 11. Only 10 of the lower ones were converged saddles that lead to the products, and those were at most 0.5 eV lower.", "As a test of the program alone, VASP made r²SCAN+rVV10 single points on the same structures for 1099 steps of smaller fragments without spin. Its barriers differed from our DFT code's by a mean 0.004 eV (0.6% of their mean size), and by at most 0.03."], "outcome": "The top is a saddle that was converged on DFT's forces, with a negative curvature along its mode. DFT relaxations from its two sides gave the structures before and after it. Those could stop at 0.05 eV/Å, so either may be a shelf and no true minimum.", "top_above_the_reactants_eV": {"rev-vdW-DF2": 3.81, "r²SCAN+rVV10": 3.63, "optB88-vdW": 3.9, "RPBE": 4.53, "range": "0.90 eV, 23% of their mean size (0.27 eV without RPBE)"}, "top_above_the_free_molecule_eV": {"rev-vdW-DF2": 3.74, "r²SCAN+rVV10": 3.53, "optB88-vdW": 3.8, "RPBE": 4.59, "range": "1.06 eV, 27% of their mean size (0.27 eV without RPBE)", "signs": "agree"}, "reaction_energy_eV": {"rev-vdW-DF2": 2.64, "r²SCAN+rVV10": 2.29, "optB88-vdW": 2.74, "RPBE": 3.4, "range": "1.11 eV, 40% of their mean size (0.45 eV without RPBE)", "signs": "agree"}, "rates": {"about": "By transition-state theory, at kT/h over the highest in free energy of the top and the two sides, with no tunnelling, diffusion or count of equivalent paths. Where two fragments meet, a constant is per site, and is to be multiplied by both coverages. The adsorbate's atoms vibrate harmonically on a rigid slab, with imaginary modes and those under 50 cm⁻¹ raised to that, which understates the entropy of what is loosely bound.", "°C": [200, 300, 400], "forward": {"rev-vdW-DF2_zero_point_change_to_the_top_eV": -0.03, "rev-vdW-DF2_prefactor_over_the_top_at_300_°C_per_s": "2.8e+09", "log10_rate_constant_per_s": {"rev-vdW-DF2": [-30.7, -23.7, -18.9], "r²SCAN+rVV10": [-28.8, -22.2, -17.5], "optB88-vdW": [-31.7, -24.6, -19.6], "RPBE": [-38.3, -30.1, -24.2], "range": [9.5, 7.9, 6.7], "range_without_RPBE": [2.9, 2.4, 2.1]}}, "backward": {"rev-vdW-DF2_zero_point_change_to_the_top_eV": -0.05, "rev-vdW-DF2_prefactor_over_the_top_at_300_°C_per_s": "1.3e+13", "log10_rate_constant_per_s": {"rev-vdW-DF2": [1.1, 3.3, 4.8], "r²SCAN+rVV10": [-0.7, 1.8, 3.5], "optB88-vdW": [1.2, 3.3, 4.8], "RPBE": [1.5, 3.6, 5.1], "range": [2.2, 1.8, 1.6], "range_without_RPBE": [1.9, 1.5, 1.3]}}, "from_the_gas": {"about": "Of an ideal gas that is trapped at every collision, and then either leaves or takes this step, on 15 sites a nm².", "collisions_per_site_and_s_at_10_Pa": [15000.0, 14000.0, 13000.0], "log10_chance_per_collision": {"rev-vdW-DF2": [-43.2, -36.2, -31.3], "r²SCAN+rVV10": [-40.9, -34.4, -29.7], "optB88-vdW": [-43.8, -36.7, -31.7], "RPBE": [-52.2, -43.7, -37.7], "range": [11.3, 9.3, 8.0], "range_without_RPBE": [2.9, 2.3, 2.0]}}}, "in_rev-vdW-DF2": {"apart": {"N2*": "no bond to the slab", "N*": "N to 3 Cu"}, "along_the_path": {"before": {"eV_against_the_top_on_the_structures_mesh": -3.83, "parting_N1–N2_Å": 1.1, "bonded": "no bond to the slab"}, "top": {"eV_against_the_top_on_the_structures_mesh": 0.0, "parting_N1–N2_Å": 2.0, "bonded": "N to 3 Cu (×2)"}, "after": {"eV_against_the_top_on_the_structures_mesh": -0.67, "parting_N1–N2_Å": 3.04, "bonded": "N to 3 Cu (×2)"}}, "at_the_top": {"bonds_to_the_slab_Å": {"N1–Cu(s)": [1.85, 1.89, 1.97], "N2–Cu(s)": [1.86, 1.89, 1.97]}, "bader_charge_e": -1.43, "bader_charges_e": {"N1": -0.71, "N2": -0.71}, "work_function_eV": {"clean": 5.02, "with_it": 5.42}, "d_band_centre_of_the_bonded_atoms_when_clean_eV": -2.44, "largest_move_of_a_slab_atom_Å": 0.28, "wavenumbers_cm-1": "394i 254 410 444 467 476", "structure_Å": "N1 0.00 0.00 1.12; N2 -1.02 1.72 1.14; Cu(s) 1.43 0.53 0.07; Cu(s) 0.04 -1.71 0.15; Cu(s) -1.45 0.31 -0.04; Cu(s) 0.15 2.72 0.10; Cu(s) -2.47 2.63 0.16"}}, "notes": ["No barrier was sought between the gas and its adsorbed state."], "run_times": ["a search for a fragment's poses with the learned potential PET-MAD (66 atoms): 109 s on 16 vCPUs (AMD EPYC).", "a search for a step's saddles with the learned potential PET-MAD (66 atoms): 554 s on 16 vCPUs (Intel Xeon).", "rev-vdW-DF2 search for a saddle and its ends in our DFT code, with the learned potential PET-MAD choosing the steps (66 atoms): 1,066 s on 16 vCPUs (Intel Xeon).", "rev-vdW-DF2 relaxation of a slab in our DFT code (64 atoms): 33 s on 16 vCPUs (AMD EPYC).", "rev-vdW-DF2 single point on a slab in our DFT code, with a search for lower electronic states, 3 runs (64 to 66 atoms): 61 to 1,262 s each on 16 vCPUs (AMD EPYC, Intel Xeon).", "r²SCAN+rVV10 single point on a slab in our DFT code, with a search for lower electronic states, 2 runs (64 to 66 atoms): 156 to 168 s each on 16 vCPUs (AMD EPYC).", "optB88-vdW single point on a slab in our DFT code, with a search for lower electronic states, 2 runs (64 to 66 atoms): 51 to 92 s each on 16 vCPUs (AMD EPYC, Intel Xeon).", "RPBE single point on a slab in our DFT code, with a search for lower electronic states, 2 runs (64 to 66 atoms): 42 to 43 s each on 16 vCPUs (AMD EPYC).", "searches for saddles and their ends with a learned potential, and not DFT (66 atoms): 30 s on one shared H100.", "rev-vdW-DF2 force constants of an adsorbate by finite differences in our DFT code (66 atoms): 134 s on 16 vCPUs (AMD EPYC)."]}